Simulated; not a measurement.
{"formula": "Sr3In2Bi4", "space_group": "C2/c", "property": "barrier to an atom's migration", "of": {"atom": "Sr", "mechanism": "vacancy", "path": "the easiest"}, "method": {"name": "r²SCAN+rVV10 in a supercell, on paths from nudged elastic bands in the learned potential PET-MAD", "program": "The DFT code, with UPET 0.3.1 and ASE 3.30 for the paths", "known_error": "For vacancies in eight pure metals in our tests, plain r²SCAN missed measured barriers by 0.12 eV on average."}, "notes": ["The barrier is the least energy, above the lowest form of one isolated vacancy, at which the hops that were found join into an endless path. The energy to make the vacancy, its binding to other defects, and zero-point motion are left out.", "The supercell has 72 atoms and repeats every 13.9 Å, with the crystal's lattice held. The vacancy is neutral, since the crystal comes out as a metal. If the real one has a gap, its vacancy may be charged, and have another barrier.", "The potential's own figures and the size corrections come from structures that the learned potential PET-MAD relaxed and DFT didn't. The potential was trained on r²SCAN.", "Only hops between Sr's own sites were tried, though in an alloy a path through another element's may be lower.", "Each energy has its own size correction, for the strain between the defect and its periodic copies, which the potential finds in a cell of 288 atoms.", "An element's sites are numbered in the order in which the structure lists them.", "The search follows a limited number of forms and hops, and can miss a lower path.", "Fixed settings of the search for hops, unless a run says otherwise: BFGS relaxes the defect's forms to 0.015 eV/Å or for 150 steps, whichever comes first. Each hop is first relaxed halfway along, in up to 5 of the roomiest ways past the atoms in between. Only hops that may bear on a barrier, and a few more, get a band, by one of those ways. Another way gets one only if its middle lies below that band's top, so a lower way can be missed. A band starts with 5 to 9 images between its ends, and has springs of 1 eV/Å² and the improved tangent. FIRE moves it to 0.3 eV/Å or for 25 steps, and then, with its top image climbing and looser limits for the others, to 0.04 eV/Å or for 80 steps. A band that passes a resting place is split there. A top image that hasn't settled is then moved on its own, by BFGS. A hop is given up if its ends relax to other places, if over 0.12 eV/Å is left on its top image, or if an atom jumps over 2.2 Å between images. In a larger cell BFGS relaxes each form and saddle to 0.01 eV/Å or for 110 steps, with a saddle kept from moving along its unstable mode, or along its band if none is found. It counts as lost there if its fastest atom's distance to one of its 4 nearest neighbours changes by over 0.3 Å. Any band still running 120 minutes into the search is stopped, and so is any relaxation at 180 minutes.", "Fixed settings of the denser bands in PET-MAD: up to 12 hops that still have no saddle, and may decide the easiest path or the barrier that was asked for, get such bands from two starts, and keep the lower. Those have 7 to 35 images between their ends, whatever number the run has set, and springs of 5 eV/Å². FIRE moves them whole for up to 250 steps, and only then do their top images climb, by BFGS. They are given up 220 minutes into the search, and in this potential the search's other two limits on time are 180 minutes longer than usual.", "Fixed settings of DFT's correction of a hop: it takes up to 10 quasi-Newton steps, which start from the potential's force constants and move no atom over 0.2 Å. They end once the next is predicted to change the energy by under 0.02 eV, or 0.06 after the last that is allowed, and that change is added. A saddle whose first forces reach 0.15 eV/Å (rms) is also tested by a step off it, if any step is left.", "The values leave out spin–orbit coupling."], "caution": "The crystal's structure or ground state is in some doubt; see the notes after the results.", "structure": {"cell": {"a": 14.956, "b": 11.765, "c": 7.458, "beta": 86.71}, "sites": [["Sr", "4e", 0, 0.0994, 0.25], ["Sr", "8f", 0.1263, 0.3773, 0.5267], ["In", "8f", 0.2046, 0.1249, 0.917], ["Bi", "8f", 0.1036, 0.3334, 0.0316], ["Bi", "8f", 0.1493, 0.0962, 0.5553]], "relaxed_in": "r²SCAN+rVV10", "starting_structure": "a guess, made by putting other elements into a known structure and scaling its cell"}, "values": {"barrier_eV": 0.58, "path_crosses_the_crystal": "along c", "hops_calculated_in_DFT": [{"between": "Sr2 and Sr2", "length_Å": 4.72, "direction": "along ⟨012⟩", "saddle_above_the_lowest_form_eV": 0.58}], "energy_above_the_lowest_form_eV": {"Sr2": 0.0, "Sr1": 0.09}, "neighbours_of_the_moving_atom": {"at_the_limiting_saddle": "3 Bi at 3.23 to 3.40 Å and 2 In at 3.36 to 3.75 Å", "nearest_other_atom_there": "Bi at 3.80 Å", "nearest_Bi_there_had_they_not_moved": "2.72 to 3.70 Å", "nearest_Bi_when_it_is_on_its_lattice_site": "6 at 3.33 to 3.80 Å"}, "size_correction_in_the_barrier_eV": -0.05, "by_the_learned_potential_alone": {"barrier_eV": 0.48, "energies_along_the_limiting_hop_without_size_correction_eV": [0.01, 0.07, 0.19, 0.35, 0.46, 0.52, 0.53, 0.36, 0.16, 0.07, 0.0], "limiting_hop_bows_by_Å": 0.2}}, "ground_state": {"method": "r²SCAN+rVV10", "program": "dft", "energy_above_hull_meV_per_atom": 43, "magnetic_order": "none"}, "notes_on_the_results": {"notes": ["As the potential relaxes it, without DFT, the vacancy is lowest at Sr2. It is 0.08 eV higher at Sr1.", "On the potential's vacancy and saddle, r²SCAN+rVV10 found forces of 0.05 eV/Å (rms). Relaxing them in r²SCAN+rVV10 moved atoms by up to 0.20 Å. That took 1 step for the vacancy and 1 step for the saddle.", "Of 12 candidate hops, the potential has a finished band for 8. With no correction for the cell's size, it has the limiting hop's top at 0.53 eV. The lowest hops that this calculation left to the potential are one from Sr2 to Sr2, of 4.89 Å in the ac plane, with its top at 0.67 eV; one from Sr1 to Sr1, of 4.40 Å in the bc plane, at 1.02 eV; one from Sr2 to Sr1, of 4.36 Å along ⟨122⟩, at 1.08 eV. Those with no finished band include one from Sr2 to Sr1, of 6.50 Å, whose roughly relaxed middle lies at 2.03 eV.", "By the potential alone, on structures that it relaxed and with its size corrections, joining hops into one network in the bc plane takes 0.52 eV more than its own easiest path.", "Joining hops into one network in all three directions takes 1.33 eV, by a calculation that rests partly on structures which only the potential relaxed.", "In the supercell the potential has 0.53 eV for the saddle that limits its own easiest path, and on the same structures, with no atom moved, a second potential, PET-OMat, has 0.30 eV.", "The remaining notes are on the crystal's structure and ground state.", "Another structure of this formula, one built by analogy with a form of Sr₃In₂P₄, in space group Pnnm, lies 36 meV per atom below the crystal.", "The ground state's bands, in r²SCAN+rVV10, touch or overlap only slightly, and that functional can close a real gap.", "Spin–orbit coupling takes the ground state's density of states at the Fermi level from 0.01 to 0.03 per eV per atom."]}, "run_times": {"this_property": ["The learned potential PET-MAD, relaxations and nudged elastic bands for a vacancy's hops, then single points of the smaller cell in PET-OMat (71 atoms, at least 8 paths, minima and saddles relaxed again with 287 atoms): 4.0 min on 16 vCPUs (AMD EPYC).", "The learned potential PET-MAD, finite-difference Hessian to precondition DFT's steps, 3 runs (71 atoms): 43 to 51 s each on 4 vCPUs (Intel Xeon), summing to 2.3 min.", "r²SCAN+rVV10 single point, 6 runs (71 atoms, 3×3×3 k-mesh): 3.0 to 6.9 min each on 16 vCPUs (Intel Xeon), summing to 28 min.", "Together these used 8.6 vCPU-hours."]}}